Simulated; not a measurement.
{"formula": "Sr2ZnInO5", "space_group": "Cmc2_1", "property": "magnetic ground state among collinear orders", "method": {"name": "r²SCAN", "program": "dft", "known_error": "On insulators without a U in our tests, it told rightly whether a magnet has a net moment or is an antiferromagnet in 124 of 135, missed measured ordered moments by 0.4 μB on average, and gave an order to 9 of 22 that really have none. Its competing phases and elements may have used any of our builds. Put on one zero, their energies agreed within 0.13 meV per atom in nine of ten, but about one magnetic run in fifty ended in another state."}, "notes": ["The moments are spins alone, and a site's is that within a sphere whose radius is about 0.4 of its atom's shortest bond.", "A label such as O3 counts that element's sites, in the structure's order.", "Where the moments lie on non-metals, the gap in r²SCAN can be far narrower than a hybrid functional's."], "caution": "Some of these results are doubtful; see the notes after them.", "values": {"magnetic_order": "ferromagnetic", "kind_of_order_is_decided_in_this_method": false, "net_moment_μB_per_formula_unit": 1.0, "magnetisation_T": 0.095, "site_moments_μB": {"O3": 0.37, "O5": 0.5}, "list_of_orders": [{"order": "parallel spins", "energy_meV_per_magnetic_atom": 0}, {"order": "spins opposed in all of the O3–O3 pairs at 3.42 Å, half of the O3–O5 pairs at 4.96 Å and all at 5.12 Å", "energy_meV_per_magnetic_atom": 0.6}, {"order": "spins opposed in none of the O3–O3 pairs at 3.42 Å, none of the O3–O5 pairs at 4.96 Å and all at 5.12 Å", "energy_meV_per_magnetic_atom": 0.7}]}, "structure": {"cell": {"a": 3.423, "b": 13.757, "c": 10.379}, "sites": [["Sr", "4a", 0, 0.1191, 0], ["Sr", "4a", 0, 0.1303, 0.3854], ["Zn", "4a", 0, 0.4903, 0.2047], ["In", "4a", 0, 0.2006, 0.6751], ["O", "4a", 0, 0.0445, 0.6332], ["O", "4a", 0, 0.295, 0.0377], ["O", "4a", 0, 0.3202, 0.3162], ["O", "4a", 0, 0.3569, 0.6946], ["O", "4a", 0, 0.4873, 0.3944]], "relaxed_in": "r²SCAN", "starting_structure": "a calculated one from the Alexandria database"}, "ground_state": {"method": "r²SCAN", "program": "dft", "energy_above_hull_meV_per_atom": 97}, "notes_on_the_results": {"notes": ["By their coarse meshes of k-points, the list's energies can be several meV off.", "The lowest orders that were compared lie within 1 meV per magnetic atom of each other, so in this method the crystal would order only below about 10 K, if at all, unless other pairs of spins couple more strongly.", "The magnetic order is undecided, since the lowest states are too close to rank with confidence. One of them has opposed spins and no net moment, and the values are for another.", "This is the lowest state found from 16 collinear starts. The list's distances and energies, per magnetic atom, are from rougher runs with fewer k-points, on the structure relaxed from parallel spins. The gap depends on the order: in r²SCAN and on the same k-points, another state, with opposed spins and no net moment, has a gap that is 0.16 eV wider. The list leaves out further states, from +0.9 up. The atoms that count as magnetic here are 2/5 of the O."]}}